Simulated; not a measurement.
{"formula": "La2IrSn3", "space_group": "Cm", "property": "electric field gradients and quadrupole couplings", "method": {"name": "r²SCAN", "program": "dft", "known_error": "These runs use's own PAW data, which differ from the ground state's."}, "notes": ["The gradients are for atoms at rest. Vzz is the tensor's principal value of largest size. A coupling is the size of eQVzz/h, for the isotope's tabulated quadrupole moment Q (Stone, IAEA, INDC(NDS)-0833, 2021). A site's number counts its element's sites in the structure's order.", "Spin–orbit coupling is left out, which can move the gradients at and beside Ir and Sn. In our tests it moved some heavy elements' by next to nothing, and Bi's in Bi₂Se₃ by over half."], "caution": "Some of these results are doubtful; see the notes after them.", "values": {"sites": {"La1": {"Vzz_1e21_V_per_m2": 5.1, "asymmetry": 0.69, "isotope": "139La", "quadrupole_coupling_size_MHz": 25.4, "highest_NQR_line_MHz": 5.17}, "La2": {"Vzz_1e21_V_per_m2": -12.1, "asymmetry": 0.67, "isotope": "139La", "quadrupole_coupling_size_MHz": 60.5, "highest_NQR_line_MHz": 12.4}, "Ir": {"Vzz_1e21_V_per_m2": -11.1, "asymmetry": 0.97, "isotope": "191Ir", "quadrupole_coupling_size_MHz": 218, "highest_NQR_line_MHz": 125}, "Sn1": {"Vzz_1e21_V_per_m2": -10.3, "asymmetry": 0.64}, "Sn2": {"Vzz_1e21_V_per_m2": -10.8, "asymmetry": 0.45}, "Sn3": {"Vzz_1e21_V_per_m2": 25.6, "asymmetry": 0.81}}}, "structure": {"cell": {"a": 11.528, "b": 4.764, "c": 7.621, "beta": 130.49}, "sites": [["La", "2a", 0, 0, 0], ["La", "2a", 0.1273, 0, 0.6071], ["Ir", "2a", 0.3771, 0, 0.5806], ["Sn", "2a", 0.3812, 0, 0.222], ["Sn", "2a", 0.6745, 0, 0.9395], ["Sn", "2a", 0.7512, 0, 0.418]], "relaxed_in": "r²SCAN", "starting_structure": "a calculated one from the Alexandria database"}, "ground_state": {"method": "r²SCAN", "program": "dft", "energy_above_hull_meV_per_atom": 80, "magnetic_order": "none"}, "notes_on_the_results": {"notes": ["By Löwdin's projections in the DFT code, Ir's d orbitals hold 8.14 electrons, and dxy + dx²−y² − (dxz + dyz)/2 − dz² is +0.01, with z along the axis of Vzz. These counts move charge from anions to cations, so they compare only between sites with like neighbours, and to about 0.03 electron. A positive imbalance makes Vzz more positive, but uneven p orbitals, which aren't counted, often outweigh it.", "The gradient at Ir is less sure than the known error says.", "At La1, La2, Sn1, Sn2 and Sn3, a coarser mesh of k-points may change the gradient by up to a quarter, or by 0.04 × 10²¹ V/m² where it is small.", "Where the asymmetry is near 1, Vzz's sign and axis say little."]}, "run_times": {"this_property": ["r²SCAN single point with electric field gradients (6 atoms, 2,673 k-points): 53 s on 16 vCPUs (Intel Xeon).", "r²SCAN single point with electric field gradients on a coarser k-mesh as a check (6 atoms, 1,176 k-points): 2.8 min on 4 vCPUs (Intel Xeon).", "r²SCAN single point (6 atoms, 576 k-points): 52 s on 4 vCPUs (AMD EPYC).", "Together these used 29 vCPU-minutes."]}}